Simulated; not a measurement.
{"formula": "Cs3KCd2F9", "space_group": "P-3m1", "property": "magnetic moments under pressure", "method": {"name": "r²SCAN, from cells of slightly less and more volume with the shape and atoms relaxed, at 0 K", "program": "dft", "known_error": "In our tests of r²SCAN on three strongly magnetic metals, the net moment's fall with pressure was within 12% of the measured one in two of them, but three times too small in YFe₂, and in 29 crystals whose d ln m/d ln V was 1 or more, another meta-GGA found no magnetic order in half, and typically differed by a factor of two in the rest."}, "notes": ["The remaining notes are on the crystal's structure and ground state.", "Without a U, r²SCAN can turn an insulating oxide or halide with moments into a metal.", "r²SCAN can give a metal moments that are too large, or that the real one lacks, and can choose the wrong order."], "caution": "The crystal's structure or ground state is in some doubt; see the notes after the results.", "values": {"log_moment_slope_with_log_volume": 0.08, "hydrostatic_bulk_modulus_GPa": 43.7}, "structure": {"cell": {"a": 6.453, "c": 7.984}, "sites": [["Cs", "1a", 0, 0, 0], ["Cs", "2d", "1/3", "2/3", 0.3462], ["K", "1b", 0, 0, 0.5], ["Cd", "2d", "1/3", "2/3", 0.8486], ["F", "3e", 0.5, 0, 0], ["F", "6i", 0.1777, 0.8223, 0.6926]], "relaxed_in": "r²SCAN", "starting_structure": "a calculated one from the Alexandria database"}, "ground_state": {"method": "r²SCAN", "program": "dft", "energy_above_hull_meV_per_atom": 2, "magnetic_order": "ferromagnetic", "kind_of_order_is_decided_in_this_method": false}, "notes_on_the_results": {"notes": ["With 2% less and more volume (steps of 0.02 in ln V), and the shape and atoms relaxed, in the same magnetic order, the pressure changes by +0.92 and −0.83 GPa, which is a bulk modulus of 43.7 GPa. Each 1% of volume changes a by 0.32% and c by 0.35%.", "The integral of the spin density's size, which is 0.08 μB per atom, changes by −0.16% when squeezed and by +0.16% when stretched, so d ln m/d ln V is 0.08. The net moment doesn't change.", "The remaining notes are on the crystal's structure and ground state.", "The magnetic order is undecided, since a rougher run with opposed spins, which are slight within the atomic spheres, ended near or below parallel spins and wasn't followed up.", "The ground state's Fermi level lies about 0.2 eV below a gap of about 5.1 eV, with 1 hole between them for every 15 atoms."]}, "run_times": {"this_property": ["r²SCAN relaxation in a fixed cell, 5 runs (15 atoms, 448 k-points, spin-polarised): from 21 s (2 steps) to 51 s (4 steps) on 16 vCPUs (Intel Xeon), summing to 2.9 min."]}}